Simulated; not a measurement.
{"series": "Ru(cyclo[CCHCHCHCH])* → Ru* + cyclo[CCHCHCHCH]*, on the clean faces of conductors", "what_changes": "the face", "about": "These values are gathered from the members' own records, and the series may have further members that aren't given here. A pair of members is compared in the methods that have both. The methods disagree on it if two put it in opposite orders, each by more than any stated margin, and it's otherwise too close to tell if one is within that margin. Signs are counted likewise. A percentage is null where the mean size is within the margin. Agreement between methods doesn't show that they're right.", "quantities": [{"quantity": "the reaction's energy, in eV", "methods_and_checks": ["Plane-wave PAW DFT. rev-vdW-DF2 made the structures and vibrations, from starts that learned potentials proposed, and r²SCAN+rVV10, optB88-vdW and RPBE are single points on those structures. optB88-vdW is close kin to rev-vdW-DF2, so their agreement shows little, and RPBE has no dispersion, so it binds large fragments too weakly. A star marks what is adsorbed. Each fragment is alone in its cell on a clean face, where a film that grows is crowded and rough. Energies are electronic, with no zero-point energy unless they say so. Against 9 binding energies of H, O and small molecules on Ru, Rh and Ir, derived from measurements, the mean absolute error was 0.33 eV (29% of the mean size) in rev-vdW-DF2, 0.49 (43%) in r²SCAN+rVV10, 0.33 (29%) in optB88-vdW and 0.29 (25%) in RPBE. In rev-vdW-DF2, all of them were too strong. RPBE's error is mostly that of NH₃ and two alkanes, which it binds too weakly or not at all. In rev-vdW-DF2, 7 differences between them of over 0.2 eV (0.61 on average) were 25% off, and 100% had the right sign. So rev-vdW-DF2 missed our pass mark (0.2 eV and 25%, with differences under 50% off and 85% right in sign). Trends between faces are barely tested. No measured case had a halogen, a precursor or a large ligand, or was on Mo or a compound. In all 26 whole reactions that were checked against tabulated enthalpies (of metal halides, carbonyls and RuO₄), all four methods put the way from the gaseous precursor to the film too far uphill, by a mean 1.6 to 1.9 eV a molecule (47% to 57% of the mean size). Their spread doesn't show this error, and how it's shared among the steps is unknown."], "members": [{"member": "CsCl-type RuSi(110)", "rev-vdW-DF2": 1.29, "r²SCAN+rVV10": 1.18, "optB88-vdW": 1.15, "RPBE": 1.38}, {"member": "Ru(0001)", "note": "Ru(cyclo[CCHCHCHCH])* has a ring that lies on the slab, and holds its Ru by only one carbon, so it's well on the way to splitting.", "rev-vdW-DF2": 0.45, "r²SCAN+rVV10": 0.51, "optB88-vdW": 0.44, "RPBE": 0.42}, {"member": "Ru(10-11)", "note": "Ru(cyclo[CCHCHCHCH])* has a ring that lies on the slab, and holds its Ru by only one carbon, so it's well on the way to splitting.", "rev-vdW-DF2": -0.04, "r²SCAN+rVV10": -0.01, "optB88-vdW": 0.01, "RPBE": 0.01}, {"member": "Ru(10-15)", "note": "Ru(cyclo[CCHCHCHCH])* has a ring that lies on the slab, and holds its Ru by only one carbon, so it's well on the way to splitting.", "rev-vdW-DF2": -0.08, "r²SCAN+rVV10": -0.14, "optB88-vdW": -0.01, "RPBE": 0.13}, {"member": "RuAl(100)", "rev-vdW-DF2": 0.87, "r²SCAN+rVV10": 1.19, "optB88-vdW": 0.71, "RPBE": 0.74}, {"member": "RuAl(110)", "note": "Ru(cyclo[CCHCHCHCH])* has a ring that lies on the slab, and holds its Ru by only one carbon, so it's well on the way to splitting.", "rev-vdW-DF2": 0.96, "r²SCAN+rVV10": 0.9, "optB88-vdW": 0.97, "RPBE": 0.88}], "agreement": {"margin": 0.05, "all methods but RPBE": {"on_each_member's_sign": {"agree": 4, "disagree": 0, "too_close_to_tell": 2}, "on_each_pair's_order": {"agree": 12, "disagree": 1, "too_close_to_tell": 2}}, "all methods": {"on_each_member's_sign": {"agree": 4, "disagree": 1, "too_close_to_tell": 1}, "on_each_pair's_order": {"agree": 12, "disagree": 2, "too_close_to_tell": 1}}, "r²SCAN+rVV10 against rev-vdW-DF2": {"on_each_member's_sign": {"agree": 5, "disagree": 0, "too_close_to_tell": 1}, "on_each_pair's_order": {"agree": 12, "disagree": 1, "too_close_to_tell": 2}, "mean_difference": 0.03, "mean_absolute_difference_as_percent_of_the_mean_size": 17.3, "mean_absolute_difference_in_changes_between_members_as_percent_of_their_mean_size": 25.3}, "optB88-vdW against rev-vdW-DF2": {"on_each_member's_sign": {"agree": 4, "disagree": 0, "too_close_to_tell": 2}, "on_each_pair's_order": {"agree": 14, "disagree": 0, "too_close_to_tell": 1}, "mean_difference": -0.03, "mean_absolute_difference_as_percent_of_the_mean_size": 11.9, "mean_absolute_difference_in_changes_between_members_as_percent_of_their_mean_size": 16.9}, "RPBE against rev-vdW-DF2": {"on_each_member's_sign": {"agree": 4, "disagree": 1, "too_close_to_tell": 1}, "on_each_pair's_order": {"agree": 14, "disagree": 0, "too_close_to_tell": 1}, "mean_difference": 0.0183, "mean_absolute_difference_as_percent_of_the_mean_size": 16.0, "mean_absolute_difference_in_changes_between_members_as_percent_of_their_mean_size": 22.3}}}, {"quantity": "the barrier, as the rise from the reactants to the highest of them, the top and the products, in eV", "methods_and_checks": ["Plane-wave PAW DFT. rev-vdW-DF2 made the structures and vibrations, from starts that learned potentials proposed, and r²SCAN+rVV10, optB88-vdW and RPBE are single points on those structures. optB88-vdW is close kin to rev-vdW-DF2, so their agreement shows little, and RPBE has no dispersion, so it binds large fragments too weakly. A star marks what is adsorbed. Each fragment is alone in its cell on a clean face, where a film that grows is crowded and rough. Energies are electronic, with no zero-point energy unless they say so. Against 15 barriers of small molecules on Ru, Rh, Ir and NiAl, derived from measurements (three are those of functionals that match molecular beams, one of them RPBE), the mean absolute error was 0.41 eV (46% of the mean size) in rev-vdW-DF2, 0.50 (55%) in r²SCAN+rVV10, 0.35 (39%) in optB88-vdW and 0.16 (18%) in RPBE. On average rev-vdW-DF2 put the 7 from the gas 0.56 eV (77%) too low, the 5 splittings on the surface 0.29 eV (31%) too low and the 3 recombinations 0.28 eV (22%) too high. In rev-vdW-DF2, 29 differences between them of over 0.2 eV (0.87 on average) were 58% off, and 86% had the right sign. So rev-vdW-DF2 missed our pass mark (0.2 eV and 25%, with differences under 50% off and 85% right in sign). RPBE met it. Trends between faces are barely tested. No measured case had a halogen, a precursor or a large ligand, or was on Mo or a silicide. In all 26 whole reactions that were checked against tabulated enthalpies (of metal halides, carbonyls and RuO₄), all four methods put the way from the gaseous precursor to the film too far uphill, by a mean 1.6 to 1.9 eV a molecule (47% to 57% of the mean size). Their spread doesn't show this error, and how it's shared among the steps is unknown."], "members": [{"member": "CsCl-type RuSi(110)", "note": "On the lowest proposed path DFT found no saddle, and its products relaxed straight back to the reactants. The path may rise further, so the barrier is a lower bound for it.", "rev-vdW-DF2": 1.74, "r²SCAN+rVV10": 1.79, "optB88-vdW": 1.6, "RPBE": 1.75}, {"member": "Ru(0001)", "note": "Ru(cyclo[CCHCHCHCH])* has a ring that lies on the slab, and holds its Ru by only one carbon, so it's well on the way to splitting.", "rev-vdW-DF2": 0.8, "r²SCAN+rVV10": 0.89, "optB88-vdW": 0.77, "RPBE": 0.79}, {"member": "Ru(10-11)", "note": "Ru(cyclo[CCHCHCHCH])* has a ring that lies on the slab, and holds its Ru by only one carbon, so it's well on the way to splitting.", "rev-vdW-DF2": 0.66, "r²SCAN+rVV10": 0.74, "optB88-vdW": 0.66, "RPBE": 0.68}, {"member": "Ru(10-15)", "note": "Ru(cyclo[CCHCHCHCH])* has a ring that lies on the slab, and holds its Ru by only one carbon, so it's well on the way to splitting.", "rev-vdW-DF2": 0.9, "r²SCAN+rVV10": 0.94, "optB88-vdW": 0.87, "RPBE": 0.76}, {"member": "RuAl(100)", "rev-vdW-DF2": 1.33, "r²SCAN+rVV10": 1.61, "optB88-vdW": 1.17, "RPBE": 1.25}, {"member": "RuAl(110)", "note": "On the lowest proposed path DFT found no saddle, and its products relaxed straight back to the reactants. The path may rise further, so the barrier is a lower bound for it. Ru(cyclo[CCHCHCHCH])* has a ring that lies on the slab, and holds its Ru by only one carbon, so it's well on the way to splitting.", "rev-vdW-DF2": 1.64, "r²SCAN+rVV10": 1.67, "optB88-vdW": 1.63, "RPBE": 1.73}], "agreement": {"margin": 0.05, "all methods but RPBE": {"on_each_member's_sign": {"agree": 6, "disagree": 0}, "on_each_pair's_order": {"agree": 13, "disagree": 0, "too_close_to_tell": 2}}, "all methods": {"on_each_member's_sign": {"agree": 6, "disagree": 0}, "on_each_pair's_order": {"agree": 13, "disagree": 0, "too_close_to_tell": 2}}, "r²SCAN+rVV10 against rev-vdW-DF2": {"on_each_member's_sign": {"agree": 6, "disagree": 0}, "on_each_pair's_order": {"agree": 14, "disagree": 0, "too_close_to_tell": 1}, "mean_difference": 0.095, "mean_absolute_difference_as_percent_of_the_mean_size": 8.1, "mean_absolute_difference_in_changes_between_members_as_percent_of_their_mean_size": 17.1}, "optB88-vdW against rev-vdW-DF2": {"on_each_member's_sign": {"agree": 6, "disagree": 0}, "on_each_pair's_order": {"agree": 14, "disagree": 0, "too_close_to_tell": 1}, "mean_difference": -0.0617, "mean_absolute_difference_as_percent_of_the_mean_size": 5.2, "mean_absolute_difference_in_changes_between_members_as_percent_of_their_mean_size": 14.3}, "RPBE against rev-vdW-DF2": {"on_each_member's_sign": {"agree": 6, "disagree": 0}, "on_each_pair's_order": {"agree": 13, "disagree": 0, "too_close_to_tell": 2}, "mean_difference": -0.0183, "mean_absolute_difference_as_percent_of_the_mean_size": 5.0, "mean_absolute_difference_in_changes_between_members_as_percent_of_their_mean_size": 17.6}}}]}